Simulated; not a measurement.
{"defect": "interstitial Ge", "place": "1.4 Å into the amorphous SiO₂ from interface 4, the lower (001) face of Si₀.₇₅Ge₀.₂₅ under SiO₂", "stack": "HfO₂/SiO₂ on Si₀.₇₅Ge₀.₂₅(001)", "series": ["interstitial Ge in a stack of HfO₂/SiO₂ on Si₀.₇₅Ge₀.₂₅(001), by its depth at interface 4, the lower (001) face of Si₀.₇₅Ge₀.₂₅ under SiO₂"], "model": "The clean cell has 289 atoms and is 10.9 × 10.9 Å in the plane. It repeats 16 Å of Si₀.₇₅Ge₀.₂₅, 6 Å of amorphous SiO₂, 10 Å of amorphous HfO₂ and 6 Å of amorphous SiO₂, with no vacuum. The cell is a periodic stack of 16 Å of Si₀.₇₅Ge₀.₂₅(001), at Si's r²SCAN lattice in the plane, and 10 Å of amorphous HfO₂, of about 9.5 g/cm³, with 6 Å of amorphous SiO₂ between them on each side. The alloy is ordered, and its outermost plane on each face is all Si. The channel's two faces have 24 Si–O and 4 Si–H bonds, and 2 Si–Si between their own atoms. The film has just enough oxygen to close every shell. The learned potentials NEP89 and PET-MAD melted the film and cooled it over about 160 ps, with restraints that kept the faces' chosen bonds, the layers and a small dipole, and kept it from crystallising. It was chosen from several such quenches for a clean gap and a weak field in the channel, in r²SCAN, as HfO₂/SiO₂ on Si(001), whose elements were then changed. r²SCAN made and undid 12 defects in it, to let it settle, and relaxed its atoms and its period. A real interface has many local structures, and this is only one model.", "method": "Plane-wave PAW DFT in our DFT code, with waves that fade out about a cutoff of 510 eV and end at 561, the one k-point (¼, ¼, ¼) and 0.01 eV of Gaussian smearing. The meta-GGA r²SCAN and the screened hybrid HSE06 each relaxed all the atoms, at a fixed lattice. The learned potential PET-MAD, which knows no charge, relaxed 78 starts near this site and proposed 28 forms. Rough neutral single points, and then the relaxed states' orbitals, suggested which charges could be stable with the Fermi level between about -1.6 and 2.5 eV on HSE06's scale below. No charge past ±4 was tried, nor past ±2 in a cell that differs from the clean one only by an O atom or an added H. r²SCAN relaxed the likeliest forms, and some that were built by rule, with the charge +2, +1, 0, −1 or −2. In each charge that it held, it also relaxed any new form among the lowest two that another learned potential found from those forms and 32 or more distortions. That search had two rounds, whose starts and forms are counted together, repeats included. The second had more and other distortions, and handed up to twice as many forms to r²SCAN. HSE06 relaxed the lowest of them and further starts, with the charge +2, +1 or 0. Each charge's lowest state was then solved again, in every functional, with a free spin and a search for lower electronic states. A charge counts only if it stays at the defect. Its periodic images are removed by this study's own solution of Komsa and Pasquarello's model, with a Gaussian charge and a fitted dipole between layers of calculated permittivity, lined up at the far atoms. As a check, HSE06 relaxed each state again in a cell of twice the area, without that search. A layer's band edges are calculated apart, in the same functional on a k-mesh, and lined up by the potential at its inner atoms. They are the bulk material's, and lack a thin layer's confinement, though a monolayer's are those of the lone sheet. A crystal's have r²SCAN's shift from spin–orbit coupling, which nothing else has, and a glass's lie in the tails of its bands. No energy has vibrations or temperature.", "known_errors": "Against 10 measured levels of dangling bonds at Si and SiC under SiO₂, HSE06 was 0.58 eV off on average (28% of the gap). That failed our check, as it did no better between like cases than predicting no change. On Si its +1/0 levels were on average 0.31 eV too low (28%), and its 0/−1 levels 0.13 eV too high (12%). On SiC those of a C adatom over a second-layer C, which may not be the measured centre, were 2.01 eV too high (62%). Against 46 measured levels of main-group defects in bulk crystals, placed in the middle of such stacks' channels, HSE06 gave a value for 43, and was 0.13 eV off on average (7% of the gap). That missed our marks, but beat predicting no change between like cases. Against 24 measured levels of transition metals placed likewise, HSE06 was 0.18 eV off on average (13% of the gap). That passed our check. Against 9 measured levels in insulators, which are less surely assigned, HSE06 gave a value for 7, and was 0.54 eV off on average (8% of the insulator's calculated gap), mostly too low. That missed our marks, but beat predicting no change between like cases. Against 36 measured valence offsets at insulators, HSE06 was 0.73 eV off on average (36% of their size), mostly too low. That missed our marks, but beat predicting no change between like cases. HSE06's isotropic hyperfine couplings were a median of 22% from 9 measured ones. That missed our marks, but beat predicting no change between like cases. This stack's HSE06 barrier for holes from amorphous HfO₂ into amorphous SiO₂, as a mean over its interfaces, is 0.54 eV (53%) under the median of 2 laboratories' measurements. A 4×4 k-mesh moved r²SCAN's formation energies of seven defects by up to 0.03 eV (about 1%) in a stack on Si that is 12 Å wide, and a Si vacancy's by 0.18 eV (about 5%) in one of 11 Å. The search for forms had one round unless the method says two, and it can miss a lower one, above all in a glass. After one round, a harder search put some charge over 0.1 eV lower in r²SCAN in 18 of 70 random defects, by 0.55 eV on average (19% of those formation energies) and up to 1.3. After two, a third round did so in 8 of 50 others, by 0.47 eV on average (23% of those formation energies) and up to 1.0. A state with fewer than two unpaired electrons had our DFT code's light search for lower electronic states, and its standard one lowered none of 180 such states. In 139 defects, VASP's r²SCAN levels on the same structures differed by 0.02 eV on average (0.8% of the first layer's HSE06 gap).", "notes": ["In charge +2 the atoms ended in different forms in HSE06 and r²SCAN, so part of their difference is one of structure.", "In HSE06's charge 0 one of the stack's own H atoms has left its bond (Si6–H116), which makes another defect. Its energy and levels include that reaction.", "In HSE06's charge 0 the added atom has pushed one of the stack's own over 2 Å away. The place given is the added atom's, and the trap may lie several Å from it.", "A cell of twice the area moves HSE06's energy of charge 0 by -0.19 eV, so the values aren't converged to better than that.", "The defect may have further levels in its own layer's wider gap, since a charge whose orbital lies in the bands of Si₀.₇₅Ge₀.₂₅ can't be kept on it here.", "In charge +1 it lies 0.8 Å into the Si₀.₇₅Ge₀.₂₅ from interface 4, the lower (001) face of Si₀.₇₅Ge₀.₂₅ under SiO₂.", "At a level outside the gap of Si₀.₇₅Ge₀.₂₅, one of the two charges would in time give its carrier to those bands. It stays at the defect here, since this thin cell's gap is wider or its own atoms hold it."], "conventions": "Edges, levels and orbitals count from each functional's own valence edge of Si₀.₇₅Ge₀.₂₅, where that layer comes nearest to the defect. A formation energy has the Fermi level there, and exchanges atoms with Ge. A solid element has its r²SCAN structure, a dense k-mesh, and no spin unless it's Cr, Mn, Fe, Co or Ni. Atoms keep their numbers in the clean stack. The near atoms' places count from the defect's centre, with z across the layers. Each is at its periodic image nearest that, so a bond may cross the cell's edge. An IAO charge is an atom's charge in our DFT code's intrinsic atomic orbitals. A distortion includes any shift of whole layers against each other, which so small a cell can exaggerate.", "band_edges_eV": {"HSE06": {"Si₀.₇₅Ge₀.₂₅": {"valence": 0.0, "conduction": 0.91}, "amorphous HfO₂": {"valence": -3.51, "conduction": 2.05}, "amorphous SiO₂": {"valence": -4.09, "conduction": 3.38}}, "HISS": {"Si₀.₇₅Ge₀.₂₅": {"valence": 0.0, "conduction": 1.17}, "amorphous HfO₂": {"valence": -3.94, "conduction": 2.42}, "amorphous SiO₂": {"valence": -4.64, "conduction": 3.91}}, "TASK": {"Si₀.₇₅Ge₀.₂₅": {"valence": 0.0, "conduction": 0.84}, "amorphous HfO₂": {"valence": -3.25, "conduction": 2.07}, "amorphous SiO₂": {"valence": -3.88, "conduction": 4.62}}, "r²SCAN": {"Si₀.₇₅Ge₀.₂₅": {"valence": 0.0, "conduction": 0.57}, "amorphous HfO₂": {"valence": -2.99, "conduction": 1.45}, "amorphous SiO₂": {"valence": -3.48, "conduction": 2.88}}, "G₀W₀ from HSE06, in the bulk crystal, on HSE06's scale, with no like correction to the defect's levels": {"known_error": "G₀W₀'s edges aren't shown to be better than the hybrids'. It has no vertex terms or vibrations, its gap of Si is 1.41 eV, or 26% over the 1.12 measured at room temperature, and a start from r²SCAN made seven crystals' gaps 6 to 15% narrower.", "Si₀.₇₅Ge₀.₂₅": {"valence": -0.55, "conduction": 0.63}}}, "lowest held charges as the Fermi level rises through the gap of Si₀.₇₅Ge₀.₂₅": {"HSE06": ["0"], "HISS": ["0"], "TASK": ["0"], "r²SCAN": ["0"]}, "charge_transition_levels": [{"charges": "+2/+1", "eV": {"HSE06": 0.09, "HISS": 0.32, "TASK": -0.33}, "against Si₀.₇₅Ge₀.₂₅": {"in the gap": ["HSE06", "HISS"], "under the valence edge": ["TASK", "r²SCAN"]}, "in_HSE06": {"both_charges_can_be_the_lowest": false, "mass_weighted_distortion_angstrom_root_u": 43.0, "note": "The two charges differ in their bonds, so the distortion and any relaxation energy include that rebonding, which may have a barrier.", "from the edges of Si₀.₇₅Ge₀.₂₅, eV": {"over_valence": 0.09, "under_conduction": 0.82}, "from the edges of amorphous HfO₂, eV": {"over_valence": 3.6, "under_conduction": 1.96}, "from the edges of amorphous SiO₂, eV": {"over_valence": 4.19, "under_conduction": 3.29}, "at the fixed atoms of charge +2": {"vertical_level_eV": 0.99, "relaxation_energy_eV": 0.9}, "eV in a cell of twice the area": -0.02}}, {"charges": "+2/0", "eV": {"HSE06": -0.94, "HISS": -0.91, "TASK": -1.35, "r²SCAN": -1.19}, "against Si₀.₇₅Ge₀.₂₅": {"under the valence edge": ["HSE06", "HISS", "TASK", "r²SCAN"]}, "in_HSE06": {"both_charges_can_be_the_lowest": true, "mass_weighted_distortion_angstrom_root_u": 51.3, "note": "The two charges differ in their bonds, so the distortion and any relaxation energy include that rebonding, which may have a barrier.", "from the edges of Si₀.₇₅Ge₀.₂₅, eV": {"over_valence": -0.94, "under_conduction": 1.86}, "from the edges of amorphous HfO₂, eV": {"over_valence": 2.56, "under_conduction": 2.99}, "from the edges of amorphous SiO₂, eV": {"over_valence": 3.15, "under_conduction": 4.32}, "eV in a cell of twice the area": -1.08}}, {"charges": "+1/0", "eV": {"HSE06": -1.98, "HISS": -2.14, "TASK": -2.37, "r²SCAN": -2.15}, "against Si₀.₇₅Ge₀.₂₅": {"under the valence edge": ["HSE06", "HISS", "TASK", "r²SCAN"]}, "in_HSE06": {"both_charges_can_be_the_lowest": false, "mass_weighted_distortion_angstrom_root_u": 33.0, "that without the shift of the whole Si₀.₇₅Ge₀.₂₅ against the rest": 29.5, "note": "The two charges differ in their bonds, so the distortion and any relaxation energy include that rebonding, which may have a barrier.", "from the edges of Si₀.₇₅Ge₀.₂₅, eV": {"over_valence": -1.98, "under_conduction": 2.89}, "from the edges of amorphous HfO₂, eV": {"over_valence": 1.53, "under_conduction": 4.03}, "from the edges of amorphous SiO₂, eV": {"over_valence": 2.11, "under_conduction": 5.36}, "at the fixed atoms of charge +1": {"vertical_level_eV": 0.62, "relaxation_energy_eV": 2.6}, "eV in a cell of twice the area": -2.14}}], "U = E(q+1) + E(q−1) − 2E(q), in eV, by q": {"+1": {"HSE06": -2.07, "HISS": -2.46, "TASK": -2.04}}, "charge_states": [{"charge": "+2", "formation_energy_eV": {"HSE06": 2.46, "HISS": 2.37, "r²SCAN": 2.91}, "in_HSE06": {"net_spin_moment_mu_B": 0, "atoms": [{"atom": "Ge290", "bonds_angstrom": {"O155": 1.918, "O110": 2.009, "O113": 2.199}, "bond_angles_degrees": [69.0, 74.8, 94.8], "iao_charge": 0.94}], "new_bonds_angstrom": {"O110–Ge290": 2.01, "O113–Ge290": 2.2, "O155–Ge290": 1.92}, "largest_move_of_a_host_atom_angstrom": {"within 5 Å": 0.24, "beyond": 0.09}, "localised_orbitals": [{"eV": 0.84, "spin": "both", "filling": 0.0, "share_on_the_near_atoms": 0.7, "largest_shares": {"Ge290": 0.32, "Si3": 0.08, "H114": 0.07, "O113": 0.05}}], "included_correction_for_periodic_images_eV": 0.07, "near_atoms_angstrom": {"H116": [-1.04, 0.52, 0.75], "O276": [-0.25, -1.36], "Si243": [1.11, -1.18, -1.01], "O111": [1.03, -1.87, 0.45], "Si131": [-1.74, 0.31, -1.71], "Si6": [-1.54, 0.09, 2.06], "O194": [2.63, -0.57, -1.11], "O213": [-2.07, 1.79, -1.17], "Si1": [1.8, -1.72, 1.9], "O161": [-2.94, -0.6, -1.16], "O157": [1.54, 2.09, -2.01], "O232": [1.1, -2.36, -2.12], "Ge9": [0.27, -0.72, 3.34], "O109": [3.06, -0.72, 1.65], "O113": [2.19, 2.85, 0.45], "Si203": [1.5, 3.3, -1.0], "O155": [2.7, 4.42, -1.44], "Ge290": [4.04, 3.87, -0.18], "O110": [3.2, 4.81, 1.38]}}, "change of HSE06's formation energy in a cell of twice the area, eV": 0.08, "higher_forms_without_the_electronic_search": {"HSE06": [{"eV_higher": 0.13, "net_spin_moment_mu_B": 0, "new_bonds_angstrom": {"Si6–Ge290": 2.64, "Ge9–Ge290": 2.72, "Ge16–Ge290": 2.74, "Ge17–Ge290": 2.77, "Si24–Ge290": 2.73}}], "r²SCAN": [{"eV_higher": 0.16, "net_spin_moment_mu_B": 0, "new_bonds_angstrom": {"O112–Ge290": 2.09, "O113–Ge290": 2.23}}, {"eV_higher": 0.67, "net_spin_moment_mu_B": 0, "new_bonds_angstrom": {"O145–Ge290": 2.0, "O155–Ge290": 2.12, "O157–Ge290": 2.18}}, {"eV_higher": 0.85, "net_spin_moment_mu_B": 0, "new_bonds_angstrom": {"O113–Ge290": 2.11, "O157–Ge290": 2.08, "O180–Ge290": 2.14}}]}}, {"charge": "+1", "formation_energy_eV": {"HSE06": 2.55, "HISS": 2.68, "r²SCAN": 2.69}, "in_HSE06": {"net_spin_moment_mu_B": 1, "atoms": [{"atom": "Ge290", "bonds_angstrom": {"Si11": 2.64, "Ge16": 2.646, "Si24": 2.65}, "bond_angles_degrees": [55.8, 56.4, 101.8], "iao_charge": 0.16}], "new_bonds_angstrom": {"Si11–Ge290": 2.64, "Ge16–Ge290": 2.65, "Si24–Ge290": 2.65}, "largest_move_of_a_host_atom_angstrom": {"within 5 Å": 0.19, "beyond": 0.16}, "hirshfeld_spins": {"Ge290": 0.46}, "hyperfine_couplings_MHz": [{"atom": "Ge17", "isotope": "Ge-73", "isotropic": -46.6, "principal_values": [-47.3, -46.9, -45.5]}, {"atom": "Ge290", "isotope": "Ge-73", "isotropic": 16.4, "principal_values": [-40.4, 44.8, 45.0]}, {"atom": "Si24", "isotope": "Si-29", "isotropic": 12.6, "principal_values": [9.4, 14.0, 14.4]}, {"atom": "Si11", "isotope": "Si-29", "isotropic": 10.0, "principal_values": [6.1, 11.5, 12.2]}], "localised_orbitals": [{"eV": -0.44, "spin": "up", "filling": 1.0, "share_on_the_near_atoms": 0.67, "largest_shares": {"Ge290": 0.36}}, {"eV": 0.62, "spin": "down", "filling": 0.0, "share_on_the_near_atoms": 0.62, "largest_shares": {"Ge290": 0.29}}], "included_correction_for_periodic_images_eV": -0.05, "near_atoms_angstrom": {"O276": [-0.21, -0.21, -1.33], "H116": [-1.18, 0.39, 0.75], "Si243": [1.12, -1.16, -1.01], "O111": [1.02, -1.86, 0.45], "Si131": [-1.74, 0.32, -1.7], "Si6": [-1.64, -0.01, 2.09], "O194": [2.65, -0.57, -1.09], "O213": [-2.1, 1.79, -1.13], "Si1": [1.8, -1.72, 1.9], "Ge290": [-0.09, 2.29, 2.22], "O161": [-2.92, -0.63, -1.15], "O232": [1.08, -2.32, -2.15], "O157": [1.62, 2.13, -2.03], "Ge9": [0.26, -0.73, 3.34], "O109": [3.03, -0.69, 1.69], "O113": [2.12, 2.84, 0.43], "Si203": [1.65, 3.39, -1.05], "Ge16": [-2.48, 1.92, 3.29], "Si11": [0.49, 4.73, 3.03], "Si24": [-0.82, 3.3, 4.56]}}, "change of HSE06's formation energy in a cell of twice the area, eV": -0.03, "higher_forms_without_the_electronic_search": {"HSE06": [{"eV_higher": 0.16, "net_spin_moment_mu_B": 1, "new_bonds_angstrom": {"O112–Ge290": 2.13}}], "r²SCAN": [{"eV_higher": 0.16, "net_spin_moment_mu_B": 1, "new_bonds_angstrom": {"O112–Ge290": 2.11}}, {"eV_higher": 0.2, "net_spin_moment_mu_B": 1, "new_bonds_angstrom": {"O157–Ge290": 1.98, "O276–Ge290": 1.8}, "broken_bonds_angstrom": {"Si243–O276": 4.08}}]}}, {"charge": "0", "formation_energy_eV": {"HSE06": 0.57, "HISS": 0.54, "r²SCAN": 0.54}, "in_HSE06": {"net_spin_moment_mu_B": 0, "atoms": [{"atom": "Ge290", "bonds_angstrom": {"H116": 1.513, "O276": 1.808, "Si243": 2.352, "Si6": 2.371}, "bond_angles_degrees": [95.5, 101.5, 107.5, 108.4, 120.9, 122.4], "iao_charge": 0.4}, {"atom": "Si6", "bonds_angstrom": {"Si5": 2.368, "Ge290": 2.371, "Ge9": 2.391, "Ge16": 2.4}, "bond_angles_degrees": [92.6, 104.2, 106.3, 107.0, 118.2, 124.6], "iao_charge": -0.03, "iao_charge_in_the_clean_stack": 0.11}, {"atom": "H116", "bonds_angstrom": {"Ge290": 1.513}, "iao_charge": -0.04, "iao_charge_in_the_clean_stack": -0.08}, {"atom": "Si243", "bonds_angstrom": {"O194": 1.608, "O111": 1.626, "O232": 1.635, "Ge290": 2.352}, "bond_angles_degrees": [103.8, 106.2, 109.5, 110.9, 111.8, 114.0], "iao_charge": 1.48, "iao_charge_in_the_clean_stack": 1.84}, {"atom": "O276", "bonds_angstrom": {"Si131": 1.583, "Ge290": 1.808}, "bond_angles_degrees": [124.8], "iao_charge": -0.87, "iao_charge_in_the_clean_stack": -0.89}], "new_bonds_angstrom": {"Si6–Ge290": 2.37, "H116–Ge290": 1.51, "Si243–Ge290": 2.35, "O276–Ge290": 1.81}, "broken_bonds_angstrom": {"Si6–H116": 3.06, "Si243–O276": 3.1}, "largest_move_of_a_host_atom_angstrom": {"within 5 Å": 2.06, "beyond": 0.49}, "included_correction_for_periodic_images_eV": -0.01, "near_atoms_angstrom": {"Ge290": [0.0, 0.0, 0.0], "H116": [0.81, 1.25, 0.26], "O276": [-0.76, 0.14, -1.63], "Si243": [1.51, -1.7, -0.6], "Si6": [-1.33, -0.12, 1.96], "Si131": [-2.25, 0.59, -1.9], "O194": [2.89, -0.96, -0.96], "O111": [1.75, -2.73, 0.64], "O232": [1.08, -2.43, -1.99], "O157": [1.49, 2.21, -2.01], "Ge9": [0.48, -0.93, 3.28], "O213": [-2.53, 2.05, -1.34], "O161": [-3.35, -0.38, -1.26], "O113": [2.03, 2.98, 0.41], "Si1": [2.19, -2.08, 2.1], "O109": [3.25, -0.88, 1.78], "Si203": [1.49, 3.49, -1.03], "Si5": [-3.02, -1.77, 2.06], "Ge16": [-2.14, 1.79, 3.17]}}, "change of HSE06's formation energy in a cell of twice the area, eV": -0.19, "higher_forms_without_the_electronic_search": {"r²SCAN": [{"eV_higher": 0.34, "net_spin_moment_mu_B": 0, "new_bonds_angstrom": {"Si6–Ge290": 2.36, "H116–Ge290": 1.55, "Si243–Ge290": 2.3, "O276–Ge290": 1.8}, "broken_bonds_angstrom": {"Si6–H116": 2.98, "Si243–O276": 3.17}}, {"eV_higher": 0.88, "net_spin_moment_mu_B": 0, "new_bonds_angstrom": {"Si6–Ge290": 2.5, "H116–Si243": 1.5, "H116–Ge290": 1.88, "O276–Ge290": 1.86}, "broken_bonds_angstrom": {"Si6–H116": 2.85, "Si243–O276": 3.26}}, {"eV_higher": 1.06, "net_spin_moment_mu_B": 0, "new_bonds_angstrom": {"Si243–Ge290": 2.47, "O276–Ge290": 1.87}, "broken_bonds_angstrom": {"Si243–O276": 2.99}}, {"eV_higher": 2.35, "net_spin_moment_mu_B": 0, "new_bonds_angstrom": {"O157–Ge290": 2.06, "O276–Ge290": 1.81}, "broken_bonds_angstrom": {"Si243–O276": 4.21}}, {"eV_higher": 2.39, "net_spin_moment_mu_B": 0, "new_bonds_angstrom": {"Si11–Ge290": 2.5, "Ge16–Ge290": 2.6, "Si24–Ge290": 2.51}}]}}], "charges_tried_and_not_held": {"r²SCAN": {"−2": "an electron lay in the stack's own empty states, wholly or in part"}}, "agreement_of_the_functionals": {"formation_energies_of_one_sign": "3 of 3"}, "run_times": ["r²SCAN relaxation in our DFT code (289 atoms): 197 s on 16 vCPUs (AMD EPYC).", "search of the defect's forms with the learned potential PET-MAD, 2 runs (290 atoms): 305 to 400 s each on 16 vCPUs (Intel Xeon).", "r²SCAN single point with a search for lower states in our DFT code (289 atoms): 242 s on 32 vCPUs (AMD EPYC).", "r²SCAN rough single points on the proposed forms in our DFT code, 5 runs (290 atoms): 148 to 334 s each on 16 vCPUs (AMD EPYC, AMD EPYC 9755, Intel Xeon).", "r²SCAN relaxation in our DFT code, 39 runs (289 to 290 atoms): 14 to 69 s each on one H100.", "relaxations with a learned potential, and not DFT, 5 runs (290 atoms): 6 to 21 s each on one shared H100.", "r²SCAN single point with a search for lower states in our DFT code, 4 runs (290 atoms): 21 to 56 s each on one H100.", "HSE06 relaxation in our DFT code (289 atoms): 642 s on 32 vCPUs (AMD EPYC).", "HSE06 single point with a search for lower states in our DFT code (289 atoms): 87 s on one H200.", "HSE06 relaxation in our DFT code, 9 runs (290 to 579 atoms): 26 to 191 s each on one H100.", "HSE06 single point with a search for lower states in our DFT code, 5 runs (290 atoms): 70 to 88 s each on one H100.", "HISS single point with a search for lower states in our DFT code, 4 runs (289 to 290 atoms): 87 to 116 s each on one H100.", "TASK single point with a search for lower states in our DFT code, 3 runs (290 atoms): 21 to 39 s each on one H100.", "TASK single point with a search for lower states in our DFT code (289 atoms): 222 s on 32 vCPUs (AMD EPYC)."]}